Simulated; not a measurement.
{"formula": "C12H18N2Zn", "space_group": "P-1", "property": "refractive index and optical absorption", "method": {"name": "r²SCAN+rVV10 by independent particles, moved to HSE06's gap, without excitons, local fields, phonons or spin–orbit coupling", "program": "dft", "known_error": "In our tests on three crystals of molecules or rare-gas atoms the refractive index was 6 to 9% too high, partly because their relaxed cells are denser than the measured ones."}, "notes": ["Local fields, which are strong in a molecule or a molecular ion, would lower the index most along its bonds, and can halve the birefringence.", "The onsets rest on HSE06's gap, which is too narrow in such crystals, and leave out excitons, which lower a real edge and so take back much of that error, or reverse it. In our two tests, that gap lay 0.3 and 0.4 eV above the measured edge of absorption.", "Coordinates of k are in the reciprocal axes of the conventional cell.", "The remaining notes are on the crystal's structure and ground state.", "In a crystal of molecules, the gap in r²SCAN+rVV10 was typically 35 to 45% narrower than by G₀W₀ in our tests."], "values": {"refractive_index_at_long_wavelengths": 1.75, "electronic_permittivity": 3.06, "refractive_index_at_589_nm": 1.81, "refractive_index_at_589_nm_by_polarisation": {"at 41° from b": 1.64, "at 50° from a": 1.82, "at 28° from c": 1.95}, "birefringence_at_long_wavelengths": 0.248, "birefringence_at_589_nm": 0.308, "abbe_number": 16, "onset_of_direct_absorption_at_1_per_μm_eV": 3.41, "onset_above_band_gap_eV": 0.02, "onset_of_direct_absorption_at_10_per_μm_eV": 3.64, "direct_absorption_at_589_nm_per_μm": 0, "efficiency_of_an_ideal_solar_cell_0.5_μm_thick_by_direct_absorption_percent": 1.6}, "structure": {"cell": {"a": 8.236, "b": 8.63, "c": 9.144, "alpha": 105.19, "beta": 103.45, "gamma": 105.27}, "sites": [["N", "2i", 0.1829, 0.0558, 0.3198], ["N", "2i", 0.1886, 0.9971, 0.5996], ["H", "2i", 0.0067, 0.5915, 0.8162], ["H", "2i", 0.0861, 0.1232, 0.1187], ["H", "2i", 0.1007, 0.5928, 0.1462], ["H", "2i", 0.0796, 0.4059, 0.503], ["H", "2i", 0.1572, 0.5867, 0.3436], ["H", "2i", 0.1468, 0.8986, 0.7834], ["H", "2i", 0.2, 0.389, 0.9849], ["H", "2i", 0.2232, -0.0018, 0.0968], ["H", "2i", 0.2156, 0.5935, 0.6676], ["H", "2i", 0.3002, 0.578, 0.9504], ["H", "2i", 0.2937, 0.4215, 0.6145], ["H", "2i", 0.3299, 0.3789, 0.2723], ["H", "2i", 0.358, 0.3948, 0.883], ["H", "2i", 0.3825, 0.7629, 0.2513], ["H", "2i", 0.449, 0.2748, 0.1697], ["H", "2i", 0.4253, 0.8002, 0.6026], ["H", "2i", 0.4955, 0.0865, 0.9452], ["H", "2i", 0.4639, 0.6206, 0.4934], ["Zn", "2i", 0.0073, 0.8723, 0.3605], ["C", "2i", 0.047, 0.5501, 0.2332], ["C", "2i", 0.099, 0.3795, 0.738], ["C", "2i", 0.1753, 0.4526, 0.6237], ["C", "2i", 0.2051, 0.1038, 0.1813], ["C", "2i", 0.2469, 0.437, 0.8972], ["C", "2i", 0.2412, 0.9782, 0.7452], ["C", "2i", 0.3281, 0.137, 0.4419], ["C", "2i", 0.3398, 0.1047, 0.5879], ["C", "2i", 0.3708, 0.2666, 0.2502], ["C", "2i", 0.4205, 0.0737, 0.8264], ["C", "2i", 0.4719, 0.2563, 0.4092], ["C", "2i", 0.4838, 0.1543, 0.7258]], "relaxed_in": "r²SCAN+rVV10", "starting_structure": "a measured one from the Crystallography Open Database"}, "ground_state": {"method": "r²SCAN+rVV10", "program": "dft", "energy_above_hull_meV_per_atom": 135, "magnetic_order": "none"}, "notes_on_the_results": {"notes": ["Every transition is moved up by 0.81 eV, which makes the least direct gap 3.41 eV, as in HSE06. That is also its band gap, to within 0.02 eV.", "The transition across r²SCAN+rVV10's least direct gap, at a point near k = (−0.6, 0.35, 0.25), is weak: its Kane energy 2|p|²/m is 0.29 eV, as a mean over polarisations. The first transition at that point whose mean Kane energy is 1 eV or more lies 0.71 eV higher.", "Some polarisation reaches 1 per μm at 3.41 eV, and at 3.59 eV all of them do, a spread of 0.18 eV. The first polarisation lies at 37° from a and the last at 45° from b, 77° apart.", "Up to 10 eV, the mean ε₂, smoothed by 0.1 eV, has 5 peaks, of which the lowest in energy and the most prominent are 1.1 at 3.7 eV, 4.0 at 4.3 eV, 1.9 at 6.3 eV and 1.6 at 7.3 eV.", "The remaining notes are on the crystal's structure and ground state.", "Its volume ends 5% smaller than in the measured structure from which it began. The calculation leaves out thermal and zero-point expansion."]}, "run_times": {"this_property": ["HSE06 single point with band energies (66 atoms, 3×3×3 k-mesh, bands at 10 k-points): 53 s on 32 vCPUs (Intel Xeon).", "r²SCAN+rVV10 single point with independent-particle optics (66 atoms, 36 k-points, 235 bands, k·p interpolation between the k-points): 86 s on 16 vCPUs (Intel Xeon).", "r²SCAN+rVV10 single point with independent-particle optics (66 atoms, 36 k-points, 1 k-point for the optics, 89 empty bands): 29 s on 16 vCPUs (AMD EPYC).", "Together these used 59 vCPU-minutes."]}}